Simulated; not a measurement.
{"formula": "CaCuP2O7", "space_group": "P2_1/c", "property": "the electronic and static permittivities, Born charges and optical vibrations at Γ", "method": {"name": "the dielectric response, starting from the crystal as relaxed in revPBE", "program": "our DFT code", "run_in": "revPBE", "as_run": ["Our DFT code calculated the response to a field and the vibrations at Γ by perturbation theory in revPBE, for the relaxed crystal, in its magnetic order."], "by_quantity": ["birefringence: revPBE, of the electrons alone, at long wavelengths; in size", "refractive index: revPBE, of the electrons alone, at long wavelengths"], "in_general": "Perturbation theory gives the electronic permittivity and, except in most magnets, the Born charges. Where it can't take the ground state's functional, another stands in. Harmonic vibrations give the ions' part. Against measurements, r²SCAN's electronic permittivity was typically 5% off (HSE06's 2%), at worst 31% high or 66% low, and the top frequency 3%. Across 120 crystals, r²SCAN's static permittivity was typically 4% off below 20, and 21% above. Our DFT code gives the electrons' response and force constants. A repeat uses VASP. Our own scripts take slopes where runs give only forces or Berry phases, impose symmetry and sum rules, find the modes, and apply Gonze and Lee's formulas.", "caveats": ["In our tests r²SCAN's ε∞ was 7% above measurement in GaAs, but 29% in Cu₂O, whose band edge has d states."]}, "notes": ["Our DFT code calculated the response to a field and the vibrations at Γ by perturbation theory in revPBE, for the relaxed crystal, in its magnetic order."], "caution": "Some of these results are doubtful; see the notes after them.", "structure": {"cell": {"a": 5.38, "b": 8.234, "c": 13.634, "beta": 110.68}, "sites": [["Ca", "4e", 0.0232, 0.185, 0.2326], ["Cu", "4e", 0.323, 0.641, 0.6102], ["P", "4e", 0.3239, 0.2034, 0.0171], ["P", "4e", 0.4166, 0.0285, 0.669], ["O", "4e", 0.115, 0.1968, 0.9074], ["O", "4e", 0.1887, 0.0424, 0.7114], ["O", "4e", 0.2504, 0.101, 0.0991], ["O", "4e", 0.3167, 0.1067, 0.553], ["O", "4e", 0.3281, 0.6207, 0.7629], ["O", "4e", 0.3851, 0.6678, 0.4743], ["O", "4e", 0.5009, 0.6468, 0.1573]], "relaxed_in": "revPBE", "starting_structure": "a measured one from the Crystallography Open Database"}, "values": {"electronic_permittivity": 3.49, "static_permittivity": 9.7, "refractive_index": 1.869, "birefringence": 0.204, "lowest_optical_vibration_at_Γ_in_cm⁻¹": 63, "highest_vibration_at_Γ_without_the_longitudinal_shift_in_cm⁻¹": 1126, "highest_vibration_at_Γ_with_the_longitudinal_shift_in_cm⁻¹": 1141}, "notes_on_the_results": {"notes": ["Electronic permittivity ε∞, with the ions held: 3.75 along b, and from 3.00 to 3.72 in the plane of a and c, with a mean of 3.49. Well below the gap and above the vibrations, the mean gives a refractive index of 1.869, and the birefringence is 0.204. In revPBE, whose gaps are usually too narrow, the least direct gap is only 0.91 eV, so the index and the figures that follow from it may be too large. In our tests r²SCAN's ε∞ was 7% above measurement in GaAs, but 29% in Cu₂O, whose band edge has d states.", "Born charges in e, as means over directions, with their range over an element's sites: Ca +2.64, Cu +2.01, P +3.56 to +3.71, O −1.91 to −1.54.", "Static permittivity, with the ions free and the cell held: 10.1 along b, and from 8.98 to 10.0 in the plane of a and c, with a mean of 9.69. Of the 6.20 that the ions add to the mean, 0.58 comes from the vibration at 160 cm⁻¹ (kinetic energy 36% Ca, 34% O and 20% Cu), 0.58 from that at 156 cm⁻¹ (41% O, 36% Ca and 15% Cu) and 0.54 from that at 109 cm⁻¹ (54% Ca and 30% O). The polar vibrations' mean frequency, weighted by what each adds and taken over inverse squares, is 171 cm⁻¹. That leaves out those under 109 cm⁻¹, which together add only 0.10.", "Optical vibrations at Γ, without the longitudinal shift, run from 63 to 1126 cm⁻¹, and number 129. The lowest one's kinetic energy is 37% O, 24% Cu, 24% Ca and 15% P, and the highest one's 57% O and 43% P. With the field that a long polar wave brings, the highest frequency in any direction is 1141 cm⁻¹."], "on_the_method": {"caveats": ["In revPBE, whose gaps are usually too narrow, the least direct gap is only 0.91 eV, so the index and the figures that follow from it may be too large."]}}, "run_times": {"this_calculation": ["Our DFT code, revPBE DFPT Γ-point phonons, permittivity and Born charges with their ground state (44 atoms, 40 k-points, 160-point k-mesh for the field's response in a reduced basis, spin-polarised): 67 min on 32 vCPUs (AMD EPYC)."]}}